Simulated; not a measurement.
{"formula": "NdMo2SbO9", "space_group": "C2/c", "property": "refractive index and optical absorption", "method": {"name": "r²SCAN by independent particles, moved to HSE06's gap, without excitons, local fields, phonons or spin–orbit coupling", "program": "our DFT code", "known_error": "We have no test with 4f electrons held in the core, and in our tests on 54 other crystals with direct gaps over 1.2 eV, it missed the refractive index measured below the gap by 3% on average."}, "notes": ["If p, d or f levels of Sb form a band edge, spin–orbit coupling mixes them, which can brighten a weak or forbidden transition, though not one that parity forbids, and can shrink the spread between polarisations. The 4f electrons of Nd are held in the core, so every transition from or to them is missing, and the real crystal can absorb light below these onsets.", "The onsets share the error of HSE06's gap. In our tests on 35 oxides of early transition metals to which it gave over 4 eV, HSE06's gap was always wider than the measured one, mostly an edge of absorption, by 1.0 eV on average.", "Coordinates of k are in the reciprocal axes of the conventional cell.", "The remaining notes are on the crystal's structure and ground state.", "Nd is calculated as trivalent, with its 4f electrons held in the core, so their moment and levels are left out. Its PAW file is pslibrary's, regenerated with an added f projector that was set by agreement with VASP.", "The gap in r²SCAN is usually too narrow, but the 4f levels that are left out, above all Pr's and Tb's, can really lie inside a wide gap, and make the real one narrower still.", "The ground state's values with spin–orbit coupling are our DFT code's without it, plus the changes that VASP finds in r²SCAN, since our DFT code can't add it with our PAW files that hold 4f electrons in the core."], "structure": {"cell": {"a": 13.111, "b": 14.446, "c": 10.925, "beta": 123.66}, "sites": [["Nd", "4e", 0, 0.1242, 0.25], ["Nd", "4e", 0, 0.674, 0.25], ["Mo", "8f", 0.1547, 0.1055, 0.0279], ["Mo", "8f", 0.2476, 0.1872, 0.6975], ["Sb", "8f", 0.1344, 0.4856, 0.537], ["O", "8f", 0.0182, 0.4433, 0.5994], ["O", "8f", 0.079, 0.0172, 0.9008], ["O", "8f", 0.0861, 0.2114, 0.9417], ["O", "8f", 0.1229, 0.2618, 0.28], ["O", "8f", 0.1413, 0.0863, 0.178], ["O", "8f", 0.1419, 0.1615, 0.5125], ["O", "8f", 0.1807, 0.2658, 0.7557], ["O", "8f", 0.1899, 0.4084, 0.9267], ["O", "8f", 0.206, 0.4199, 0.1966]], "relaxed_in": "r²SCAN", "starting_structure": "a calculated one from the Materials Project"}, "values": {"refractive_index_at_long_wavelengths": 2.01, "electronic_permittivity": 4.03, "refractive_index_at_589_nm": 2.07, "refractive_index_at_589_nm_by_polarisation": {"along b": 2.05, "at 60° from c": 2.06, "at 26° from a": 2.09}, "birefringence_at_long_wavelengths": 0.028, "birefringence_at_589_nm": 0.032, "abbe_number": 24, "onset_of_direct_absorption_at_1_per_μm_eV": 4.38, "onset_above_band_gap_eV": 0.1, "onset_of_direct_absorption_at_10_per_μm_eV": 4.62, "direct_absorption_at_589_nm_per_μm": 0, "efficiency_of_an_ideal_solar_cell_0.5_μm_thick_by_direct_absorption_percent": 0.0}, "ground_state": {"method": "r²SCAN", "program": "our DFT code", "energy_above_hull_meV_per_atom": 0, "magnetic_order_without_4f_moments": "none"}, "notes_on_the_results": {"notes": ["Every transition is moved up by 0.78 eV, which makes the least direct gap 4.33 eV, as in HSE06. The band gap in HSE06 is 4.28 eV, and without phonons nothing is absorbed between the two.", "The transition across r²SCAN's least direct gap, at a point near k = (0.38, 0, 0.13), is forbidden or nearly so: its Kane energy 2|p|²/m is under 0.01 eV. The first transition at that point whose mean Kane energy is 1 eV or more lies 1.04 eV higher.", "Some polarisation reaches 1 per μm at 4.37 eV, and at 4.50 eV all of them do, a spread of 0.13 eV. The first polarisation lies at 14° from a and the last nearly perpendicular to the ab plane, 85° apart.", "Up to 11 eV, the mean ε₂, smoothed by 0.1 eV, has peaks of 5.8 at 5.8 eV and 4.8 at 8.1 eV."]}, "run_times": {"this_property": ["Our DFT code, HSE06 single point with band energies (52 atoms, 9 k-points, bands at 7 k-points): 7.5 min on 32 vCPUs (Intel Xeon).", "Our DFT code, r²SCAN single point with independent-particle optics (52 atoms, 3×3×3 k-mesh, 450 bands, k·p interpolation between the k-points): 1.8 min on 16 vCPUs (Intel Xeon).", "Our DFT code, r²SCAN single point with independent-particle optics (52 atoms, 3×3×3 k-mesh, 1 k-point for the optics, 156 empty bands): 34 s on 16 vCPUs (AMD EPYC).", "Together these used 4.6 vCPU-hours."]}}